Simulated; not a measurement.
{"formula": "GaVO4", "space_group": "C2/m", "property": "point defect", "of": {"defect": "Mo on V's site"}, "method": {"name": "r²SCAN supercell at one k-point, searched from several starting structures in PBEsol, relaxed in VASP, given its energies by single points in our DFT code, corrected for its size, and set against HSE06's band edges", "program": "VASP 6.6.1 for the supercells' structures, with our DFT code for their energies, our DFT code for the band edges and the permittivity, and pydefect 0.10.1 for the correction", "known_error": "Twenty donors' levels were 0.15 eV from measured ones on average, but the seven deeper than 0.1 eV were 0.4 off and the worst 1.4; formation energies were 0.5 eV off for Schottky and Frenkel pairs, nearly all in halides, and a like calculation of neutral oxygen vacancies was 0.8 eV off. All those tests but the oxygen vacancies' had VASP's energies for the supercells, and not our DFT code's. The cells weren't relaxed again in our DFT code, which would usually change the energies only slightly. A capture's relaxation and emission peak are more sensitive to that."}, "notes": ["Charges from +1 to −1 were calculated, in a supercell of 96 atoms whose images lie 9.8 Å apart. There, at one mean-value k-point, away from Γ, VASP relaxed ten defect structures with PBEsol, and then, with r²SCAN, the best at each charge that the defect held. A relaxation stops, often at its first step in the second functional, once it is predicted to gain under 4 meV more in the first or 8 meV in the second, and that gain is counted. One that runs out of steps may have up to 50 meV left. The size correction (after Kumagai and Oba) uses a static permittivity of 16 to 75 by axis.", "Only the nearest neighbours are listed, so longer bonds may be left out. In such a compound of V, HSE06's gap may be too wide as well as too narrow, and the levels' depths err with it. The edges' error also passes into the formation energies of charged states, and of those with a shallow or localised carrier.", "The remaining notes are on the crystal's structure and ground state.", "In our tests on thirteen oxides of pentavalent V, the gap in r²SCAN was from 13% narrower than the measured one to 30% wider, and more often wider."], "caution": "Some of these results are doubtful; see the notes after them.", "structure": {"cell": {"a": 12.028, "b": 3.615, "c": 6.548, "beta": 107.58}, "sites": [["Ga", "4i", 0.1991, 0, 0.3076], ["V", "4i", 0.0996, 0, 0.7348], ["O", "4i", 0.0488, 0, 0.3491], ["O", "4i", 0.1366, 0, 0.9978], ["O", "4i", 0.2557, 0, 0.6515], ["O", "4i", 0.3712, 0, 0.3046]], "relaxed_in": "r²SCAN", "starting_structure": "a calculated one from the Alexandria database"}, "values": {"host_band_gap_eV": 3.71, "stable_charges": [1, 0], "further_charges_may_be_stable": true, "transition_levels": [{"charges": "+1/0", "above_valence_band_eV": 3.0, "below_conduction_band_eV": 0.71, "kind": "electron localised at the defect"}], "formation_energy_with_fermi_level_at_valence_band_top_eV": {"+1": -2.54, "0": 0.47}, "formation_energy_with_fermi_level_in_mid_gap_eV": -0.68, "growth_for_these_energies": {"favours_the_defect": "most", "chemical_potentials_from_elements_at_0_K_eV": {"Mo": -4.01, "V": -5.1}, "in_equilibrium_with": ["the phases into which the crystal would decompose, in its place", "solid Ga₂O₃ from the Materials Project", "solid GaV₃O₉ from Alexandria", "solid V₆O₁₃ from the Materials Project", "solid Ga₂Mo₃O₁₂ (structure by analogy)"]}, "unpaired_electrons": {"+1": 0, "0": 1}, "capture_of_a_carrier": {"charge_before": 0, "captures": "hole", "zero_phonon_line_eV": 3.0, "relaxation_energy_eV": null, "mean_phonon_energy_meV": null, "huang_rhys_factor": null, "classical_barrier_to_nonradiative_capture_eV": null, "emission_peak_if_radiative_eV": null, "emission_width_at_300_K_eV": null}}, "ground_state": {"method": "r²SCAN", "program": "our DFT code", "energy_above_hull_meV_per_atom": 24, "magnetic_order": "none"}, "notes_on_the_results": {"notes": ["Aligned by the mean electrostatic potential, HSE06's valence-band top lies 0.69 eV below r²SCAN's, and its conduction-band bottom 0.50 eV above r²SCAN's, whose gap is 2.53 eV with the supercell's settings. Unless it is said below, a deep level stays put while those edges move, so its depth changes by that edge's shift.", "The formation energies and levels are from single points in our DFT code with r²SCAN, at the same k-point, on the structures that VASP relaxed: the perfect cell's and the defect's at charges of +1 and 0, and also as the trapped electron distorts it. The elements' energies are our DFT code's too, as the chemical potentials are. The structures, the spins, the orbitals that decide which states count and the relaxation that follows a capture are VASP's. So are r²SCAN's own gap and band edges above, and the energy by which the perfect crystal traps a carrier, which therefore compares only roughly with the energies here.", "At the level (+1/0) the electron is localised on a single V (one with 6 O neighbours). Its energy is taken from the orbital that it fills, in the distorted cell with that orbital empty, since r²SCAN would spread it out, and moves with the conduction-band bottom from r²SCAN to HSE06. It isn't known whether the defect can turn negative, since no starting structure put a second electron into the first one's distortion.", "At a charge of +1, it has 4 O at 1.72 to 1.87 Å, where V had 4 O at 1.64 to 1.87 Å. At a charge of 0 the defect has the localised electron. 75% of its orbital is on one V, with 7% on one O nearby. The V's 6 bonds to O, of 1.65 to 2.43 Å, change by between −0.04 and +0.10 Å.", "These energies put the crystal 9 meV per atom above its competing phases of other formulas, which is within the functional's error, so it is taken as level with them, which narrows the chemical potentials' range or fixes them.", "At a charge of 0 the defect can capture a hole from the valence-band top, which frees 3.00 eV. The energy that the atoms then give to phonons is too sensitive to the small forces that were left on the initial structure, so it isn't given, and nor is what follows from it. Any error in HSE06's gap passes into these energies. Transitions within Mo's own d or f shells weren't calculated. The hole is taken from its band's edge, though by this method it first traps itself in this crystal, by 0.49 eV, which would lower the zero-phonon line by as much.", "Where Mo has a partly filled d or f shell, its levels are less sure, since r²SCAN misplaces such a shell. At a charge of −1 the extra electrons spread widely from each of the search's usual starting structures that settled in PBEsol, whose conduction band lies too low. So four distorted starting structures were relaxed again at a k-point where that band lies 0.06 eV higher. None gave a settled structure with those electrons localised in the gap. A DX centre isn't ruled out.", "By this method an electron also traps itself in the perfect crystal, by 0.50 eV, so no more than the rest of its depth binds it to the defect.", "O₂ is taken as no richer than at 1000 K and 1 bar, and all else is at 0 K. With the Fermi level less than 2.54 eV above the valence-band top its energy is below zero, so it would form until it had pushed the Fermi level back.", "The remaining notes are on the crystal's structure and ground state.", "The crystal lies 24 meV per atom above another structure of this formula, one built by analogy with a form of InVO₄, in space group Cmcm."]}, "run_times": {"this_property": ["Our DFT code, r²SCAN single point (12 atoms, 80 k-points): 9 s on 4 vCPUs (Intel Xeon).", "Our DFT code, HSE06 single point with band energies (12 atoms, 80 k-points, bands at 7 k-points): 1.8 min on 16 vCPUs (Intel Xeon).", "Our DFT code, r²SCAN single point with band energies (12 atoms, 196 k-points, bands at 4 k-points): 8 s on 4 vCPUs (Intel Xeon).", "Our DFT code, r²SCAN DFPT Γ-point phonons, permittivity and Born charges with their ground state (12 atoms, 108 k-points, further k-points of its own for the field's response): 27 s on 16 vCPUs (AMD EPYC).", "pydefect, finite-size charge corrections, 19 runs: 2 to 6 s each on 4 vCPUs (AMD EPYC), summing to 67 s.", "Our DFT code, r²SCAN single point, 4 runs (96 atoms, 1 k-point): from 83 s (charged cell) to 6.6 min (spin-polarised) on 4 vCPUs (Intel Xeon), summing to 11 min.", "Our DFT code, r²SCAN single point with band energies (12 atoms, 196 k-points, bands at 18 k-points): 25 s on 4 vCPUs (Intel Xeon).", "Its runs, timed or not, include those on the perfect crystal, and any on an element, but not those behind its hull of competing phases."]}}